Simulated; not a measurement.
{"series": "Wet etching by HF, with 6 further water molecules: Si–NHSiH₃, with NH₂ or OH on the centre", "what_changes": "the number of OH groups on the centre", "about": "These values are gathered from the members' own records, and the series may have further members that aren't given here. A pair of members is compared in the methods that have both. The methods disagree on it if two put it in opposite orders, each by more than any stated margin, and it's otherwise too close to tell if one is within that margin. Signs are counted likewise. A percentage is null where the mean size is within the margin. Agreement between methods doesn't show that they're right.", "quantities": [{"quantity": "the free-energy barrier at 25 °C, in kJ/mol, as the largest rise from the separate reactants, their complex or an intermediate", "methods_and_checks": ["Each cluster is a free molecule, whose name gives the bond that breaks after a dash, or as atoms 1 and 2 of its SMILES, and one step's rate isn't a film's etch rate. The functionals' values are def2-TZVPD single points by PySCF 2.15.1, in SMD water unless another continuum is named, on B3LYP-D4's structures, which a learned potential proposed, and with B3LYP-D4's vibrations. Any CCSD(T) is Psi4 1.11's DLPNO, with MP2's correction to the basis limit and ωB97M-V's solvation. The separate reactants are the cluster alone, and the etchant with its waters, each at 1 mol/L but for water, which is pure. Every method's barrier is along the path whose top is the lowest found by ωB97M-V, though it may start from a minimum beside that path, and every method's highest free energy is on that same path, which needn't be the lowest by the other methods. These calculations missed their check against measurements. ωB97M-V's barriers are 13 kJ/mol (17%) off on average for molecules in water, and order 49 of 53 clearly different pairs rightly, but its differences are about as far off as the measured ones are large. Against films' etch rates it's 27 kJ/mol (30%) off for Si, Ge and their compounds, and 44 (54%) too low for metals' oxides. It orders only 24 of 35 clear pairs of films rightly, and wrongly makes nitride faster than silica in dilute HF, and Ge slower than Si in H₂O₂."]}, {"quantity": "the path's highest free energy above the separate reactants at 25 °C, in kJ/mol", "methods_and_checks": ["Each cluster is a free molecule, whose name gives the bond that breaks after a dash, or as atoms 1 and 2 of its SMILES, and one step's rate isn't a film's etch rate. The functionals' values are def2-TZVPD single points by PySCF 2.15.1, in SMD water unless another continuum is named, on B3LYP-D4's structures, which a learned potential proposed, and with B3LYP-D4's vibrations. Any CCSD(T) is Psi4 1.11's DLPNO, with MP2's correction to the basis limit and ωB97M-V's solvation. The separate reactants are the cluster alone, and the etchant with its waters, each at 1 mol/L but for water, which is pure. Every method's barrier is along the path whose top is the lowest found by ωB97M-V, though it may start from a minimum beside that path, and every method's highest free energy is on that same path, which needn't be the lowest by the other methods. These calculations missed their check against measurements. ωB97M-V's barriers are 13 kJ/mol (17%) off on average for molecules in water, and order 49 of 53 clearly different pairs rightly, but its differences are about as far off as the measured ones are large. Against films' etch rates it's 27 kJ/mol (30%) off for Si, Ge and their compounds, and 44 (54%) too low for metals' oxides. It orders only 24 of 35 clear pairs of films rightly, and wrongly makes nitride faster than silica in dilute HF, and Ge slower than Si in H₂O₂."], "members": [{"member": "Si(NH₂)₂(OH)–NHSiH₃", "ωB97M-V": 10.7, "PBE0-D3(BJ)": 20.7, "r²SCAN-D4": 9.9, "LC-ωPBE-D3(BJ)": 15.8, "ωB97M-V in C-PCM": 21.4}, {"member": "Si(OH)₃–NHSiH₃", "ωB97M-V": 45.4, "PBE0-D3(BJ)": 52.8, "r²SCAN-D4": 41.2, "LC-ωPBE-D3(BJ)": 53.3, "ωB97M-V in C-PCM": 51.2}], "agreement": {"margin": 4.0, "all methods": {"on_each_member's_sign": {"agree": 2, "disagree": 0}, "on_each_pair's_order": {"agree": 1, "disagree": 0}}, "PBE0-D3(BJ) against ωB97M-V": {"on_each_member's_sign": {"agree": 2, "disagree": 0}, "on_each_pair's_order": {"agree": 1, "disagree": 0}, "mean_difference": 8.7, "mean_absolute_difference_as_percent_of_the_mean_size": 31.0, "mean_absolute_difference_in_changes_between_members_as_percent_of_their_mean_size": 7.5}, "r²SCAN-D4 against ωB97M-V": {"on_each_member's_sign": {"agree": 2, "disagree": 0}, "on_each_pair's_order": {"agree": 1, "disagree": 0}, "mean_difference": -2.5, "mean_absolute_difference_as_percent_of_the_mean_size": 8.9, "mean_absolute_difference_in_changes_between_members_as_percent_of_their_mean_size": 9.8}, "LC-ωPBE-D3(BJ) against ωB97M-V": {"on_each_member's_sign": {"agree": 2, "disagree": 0}, "on_each_pair's_order": {"agree": 1, "disagree": 0}, "mean_difference": 6.5, "mean_absolute_difference_as_percent_of_the_mean_size": 23.2, "mean_absolute_difference_in_changes_between_members_as_percent_of_their_mean_size": 8.1}, "ωB97M-V in C-PCM against ωB97M-V": {"on_each_member's_sign": {"agree": 2, "disagree": 0}, "on_each_pair's_order": {"agree": 1, "disagree": 0}, "mean_difference": 8.25, "mean_absolute_difference_as_percent_of_the_mean_size": 29.4, "mean_absolute_difference_in_changes_between_members_as_percent_of_their_mean_size": 14.1}}}, {"quantity": "the free energy of the whole reaction with the neutral reagent, between separate molecules with no explicit water at 25 °C, in kJ/mol", "methods_and_checks": ["Each cluster is a free molecule, whose name gives the bond that breaks after a dash, or as atoms 1 and 2 of its SMILES, and one step's rate isn't a film's etch rate. The functionals' values are def2-TZVPD single points by PySCF 2.15.1, in SMD water unless another continuum is named, on B3LYP-D4's structures, which a learned potential proposed, and with B3LYP-D4's vibrations. Any CCSD(T) is Psi4 1.11's DLPNO, with MP2's correction to the basis limit and ωB97M-V's solvation. The separate reactants are the cluster alone, and the etchant with its waters, each at 1 mol/L but for water, which is pure.", "Against eight measured equilibria, ωB97M-V's net reactions are 28 kJ/mol (109%) too favourable for the four in which HF replaces a borate's OH, and 6 (47%) off on average for the rest.", "Against the NBS tables (Wagman et al., J. Phys. Chem. Ref. Data 11, Suppl. 2, 1982), ωB97M-V in SMD hydrates a lone HF 14 kJ/mol (43%) too weakly, and a water 4 kJ/mol (16%) too strongly, which by itself makes the side with HF too high."], "members": [{"member": "Si(NH₂)₂(OH)–NHSiH₃", "ωB97M-V": -82.7, "PBE0-D3(BJ)": -78.6, "r²SCAN-D4": -87.0, "LC-ωPBE-D3(BJ)": -78.6, "CCSD(T)": -80.7, "ωB97M-V in C-PCM": -83.0}, {"member": "Si(OH)₃–NHSiH₃", "ωB97M-V": -71.6, "PBE0-D3(BJ)": -68.0, "r²SCAN-D4": -76.7, "LC-ωPBE-D3(BJ)": -66.6, "CCSD(T)": -71.5, "ωB97M-V in C-PCM": -73.3}], "agreement": {"margin": 4.0, "all methods": {"on_each_member's_sign": {"agree": 2, "disagree": 0}, "on_each_pair's_order": {"agree": 1, "disagree": 0}}, "PBE0-D3(BJ) against ωB97M-V": {"on_each_member's_sign": {"agree": 2, "disagree": 0}, "on_each_pair's_order": {"agree": 1, "disagree": 0}, "mean_difference": 3.85, "mean_absolute_difference_as_percent_of_the_mean_size": 5.0, "mean_absolute_difference_in_changes_between_members_as_percent_of_their_mean_size": 4.5}, "r²SCAN-D4 against ωB97M-V": {"on_each_member's_sign": {"agree": 2, "disagree": 0}, "on_each_pair's_order": {"agree": 1, "disagree": 0}, "mean_difference": -4.7, "mean_absolute_difference_as_percent_of_the_mean_size": 6.1, "mean_absolute_difference_in_changes_between_members_as_percent_of_their_mean_size": 7.2}, "LC-ωPBE-D3(BJ) against ωB97M-V": {"on_each_member's_sign": {"agree": 2, "disagree": 0}, "on_each_pair's_order": {"agree": 1, "disagree": 0}, "mean_difference": 4.55, "mean_absolute_difference_as_percent_of_the_mean_size": 5.9, "mean_absolute_difference_in_changes_between_members_as_percent_of_their_mean_size": 8.1}, "CCSD(T) against ωB97M-V": {"on_each_member's_sign": {"agree": 2, "disagree": 0}, "on_each_pair's_order": {"agree": 1, "disagree": 0}, "mean_difference": 1.05, "mean_absolute_difference_as_percent_of_the_mean_size": 1.4, "mean_absolute_difference_in_changes_between_members_as_percent_of_their_mean_size": 17.1}, "ωB97M-V in C-PCM against ωB97M-V": {"on_each_member's_sign": {"agree": 2, "disagree": 0}, "on_each_pair's_order": {"agree": 1, "disagree": 0}, "mean_difference": -1.0, "mean_absolute_difference_as_percent_of_the_mean_size": 1.3, "mean_absolute_difference_in_changes_between_members_as_percent_of_their_mean_size": 12.6}}}]}